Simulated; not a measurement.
{"formula": "MgAu5Ga", "space_group": "P4/mmm", "property": "relaxed structure and formation energy", "method": {"name": "r²SCAN", "program": "dft", "known_error": "On alloys and other crystals with few anions or none in our tests, it missed measured formation enthalpies by 0.05 eV per atom and volumes by 1.5% on average. Its competing phases and elements may have used any of our builds. Put on one zero, their energies agreed within 0.13 meV per atom in nine of ten, but about one magnetic run in fifty ended in another state."}, "notes": ["A learned potential took the relaxation's first steps, and DFT finished it. No distortion of lower symmetry was looked for, except any that an order of spins or orbitals brings, so the crystal may be unstable against one.", "The values with spin–orbit coupling rest on a further run, with no atom moved. All the others leave it out.", "The hull is built from a list of measured and predicted phases of these elements, in the same method. Most of those were relaxed by a learned potential and then loosely by DFT, which in a few left the potential's cell as it was.", "In our tests the cohesive energies of 22 transition metals missed by 0.4 eV per atom on average, and a compound carries its elements' errors in proportion.", "The states at the Fermi level are averaged over about 0.1 eV.", "A label such as Au1 counts that element's sites, in the structure's order.", "The formation energy is relative to hcp Mg, fcc Au and α-Ga."], "structure": {"cell": {"a": 4.182, "c": 7.216}, "sites": [["Mg", "1a", 0, 0, 0], ["Au", "1c", 0.5, 0.5, 0], ["Au", "4i", 0, 0.5, 0.2806], ["Ga", "1b", 0, 0, 0.5]], "relaxed_in": "r²SCAN", "before_relaxation": {"source": "a calculated one from the Alexandria database", "space_group": "P4/mmm", "cell": {"a": 4.241, "c": 7.248}, "sites": [["Mg", "1a", 0, 0, 0], ["Au", "1c", 0.5, 0.5, 0], ["Au", "4i", 0, 0.5, 0.279], ["Ga", "1b", 0, 0, 0.5]]}}, "values": {"formation_energy_eV_per_atom": -0.242, "energy_above_hull_meV_per_atom": 61, "cohesive_energy_eV_per_atom": 3.34, "band_gap_eV": 0.0, "states_at_fermi_level_per_eV_per_atom": 0.32, "unenhanced_sommerfeld_coefficient_mJ_per_K2_per_mol_of_atoms": 0.76, "density_g_per_cm3": 14.19, "volume_Å3_per_atom": 18.03, "magnetic_order": "none", "formation_energy_with_spin_orbit_eV_per_atom": -0.248, "band_gap_with_spin_orbit_eV": 0.0, "states_at_fermi_level_with_spin_orbit_per_eV_per_atom": 0.34, "dimensions_of_bonding": 3, "is_polar": false, "nearest_neighbours_Å": {"Au–Ga": 2.62, "Au–Au": 2.91, "Mg–Au": 2.91}, "neighbours": {"Mg": "12 Au (8 at 2.91 and 4 at 2.96 Å) [cuboctahedron]", "Au1": "8 Au at 2.91 Å and 4 Mg at 2.96 Å [cuboctahedron]", "Au2": "2 Ga at 2.62 Å (106° apart), 2 Mg at 2.91 Å and 7 Au (2 at 2.91, 4 at 2.96 and 1 at 3.17 Å)", "Ga": "8 Au at 2.62 Å [cube]"}, "shortest_distances_of_other_pairs_Å": {"Mg–Ga": 3.61}, "lowest_mixture_of_other_formulas": [{"formula": "Mg3Au10", "space_group": "P6_3/m", "share_of_atoms": 0.531, "formation_energy_eV_per_atom": -0.382, "structure_is_by_analogy": true}, {"formula": "Au3Ga2", "space_group": "Pnma", "share_of_atoms": 0.357, "formation_energy_eV_per_atom": -0.187, "structure_is_from": "Alexandria"}, {"formula": "Mg2Au9", "space_group": "C2/m", "share_of_atoms": 0.112, "formation_energy_eV_per_atom": -0.304, "structure_is_by_analogy": true}], "energy_above_that_mixture_meV_per_atom": 61}, "notes_on_the_results": {"notes": ["Another structure of this formula, one from Alexandria in space group P4/mmm too but with its atoms arranged differently, lies 39 meV per atom below the crystal. That structure has a formation energy of −0.281 eV per atom and 17.9 Å³ per atom, and is listed with 7 atoms in its primitive cell. On its own mesh of k-points, that structure's gap is zero in r²SCAN.", "No lower state came from starting with parallel spins."]}, "run_times": {"relaxation_and_ground_state": ["The learned potential PET-MAD, first guess at the structure, which DFT may not use (7 atoms): 9 s on 4 vCPUs (AMD EPYC).", "r²SCAN single point, 5 runs (7 atoms): from 9 s (294 k-points, light settings) to 22 s (294 k-points, spin-polarised, light settings) on 4 vCPUs (Intel Xeon), summing to 80 s.", "r²SCAN relaxation (7 atoms, 294 k-points, 8 steps): 30 s on 4 vCPUs (Intel Xeon).", "r²SCAN single point with band energies (7 atoms, 384 k-points, bands at 160 k-points): 20 s on 4 vCPUs (Intel Xeon).", "r²SCAN single point with density of states (7 atoms, 144 k-points, 1,152-point k-mesh for the density of states): 18 s on 4 vCPUs (Intel Xeon).", "r²SCAN+SOC single point with density of states (7 atoms, 144 k-points, 1,152-point k-mesh for the density of states): 18 s on 16 vCPUs (Intel Xeon).", "Together these used 15 vCPU-minutes."]}}